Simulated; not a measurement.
{"formula": "CsK2MnCl5", "space_group": "I4/mcm", "property": "magnetic ground state among collinear orders", "method": {"name": "r²SCAN+U+rVV10 (U = 1.7 eV on Mn)", "program": "dft", "known_error": "On oxides and halides with a U in our tests, it told rightly whether a magnet has a net moment or is an antiferromagnet in 158 of 184, missed measured ordered moments by 0.3 μB on average, and gave an order to 10 of 11 that really have none. Its competing phases and elements may have used any of our builds. Put on one zero, their energies agreed within 0.13 meV per atom in nine of ten, but about one magnetic run in fifty ended in another state."}, "notes": ["The moments are spins alone, and a site's is that within a sphere whose radius is about 0.4 of its atom's shortest bond.", "A label such as Cl2 counts that element's sites, in the structure's order.", "In our tests on five chlorides and bromides, the gap in r²SCAN with a U was up to 1.5 eV too narrow."], "caution": "Some of these results are doubtful; see the notes after them.", "structure": {"cell": {"a": 8.549, "c": 14.299}, "sites": [["Cs", "4a", 0, 0, 0.25], ["K", "8h", 0.1618, 0.6618, 0], ["Mn", "4b", 0, 0.5, 0.25], ["Cl", "4c", 0, 0, 0], ["Cl", "16l", 0.1483, 0.6483, 0.3564]], "relaxed_in": "r²SCAN+U+rVV10 (U = 1.7 eV on Mn)", "starting_structure": "a calculated one from the Alexandria database"}, "values": {"magnetic_order": "antiferromagnetic", "kind_of_order_is_decided_in_this_method": true, "net_moment_μB_per_formula_unit": 0.0, "site_moments_μB": {"Mn": [4.3, -4.3], "Cl2": [0.04, -0.04]}, "list_of_orders": [{"order": "the ground state's order (spins opposed in all of the Mn–Mn pairs at 6.04 Å and all at 7.15 Å)", "energy_meV_per_magnetic_atom": -0.8}, {"order": "spins opposed in half of the Mn–Mn pairs at 6.04 Å and all at 7.15 Å", "energy_meV_per_magnetic_atom": -0.6}, {"order": "spins opposed in all of the Mn–Mn pairs at 6.04 Å and none at 7.15 Å", "energy_meV_per_magnetic_atom": -0.5}, {"order": "spins opposed in half of the Mn–Mn pairs at 6.04 Å and half at 7.15 Å", "energy_meV_per_magnetic_atom": -0.4}, {"order": "parallel spins", "energy_meV_per_magnetic_atom": 0}]}, "ground_state": {"method": "r²SCAN+U+rVV10", "program": "dft", "energy_above_hull_meV_per_atom": 26}, "notes_on_the_results": {"notes": ["By their coarse meshes of k-points, the list's energies can be several meV off.", "The lowest orders that were compared lie within 1 meV per magnetic atom of each other, so in this method the crystal would order only below about 10 K, if at all, unless other pairs of spins couple more strongly.", "Spins are opposed in all of the Mn–Mn pairs at 6.04 Å and in all at 7.15 Å. The spins form alternating (101) layers, 3.7 Å apart. With its spins parallel, the net moment is 5.00 μB per formula unit, which counts the spin outside the spheres too.", "This is the lowest state found from seven collinear starts. The list's distances and energies, per Mn, are from rougher runs with fewer k-points, on the structure relaxed from parallel spins. With the full k-points, and relaxed only where that promised a gain, this state lies 0.8 meV per Mn below parallel spins. Relaxing this order promised next to no gain, so its structure is the one to which the parallel start relaxed. The list leaves out further states, from −0.3 up."]}}